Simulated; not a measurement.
{"formula": "La2NiRuO6", "space_group": "P2_1/c", "property": "magnetic ground state among collinear orders", "method": {"name": "r²SCAN+U (U = 2.4 eV on Ni)", "program": "dft", "known_error": "On oxides and halides with a U in our tests, it told rightly whether a magnet has a net moment or is an antiferromagnet in 158 of 184, missed measured ordered moments by 0.3 μB on average, and gave an order to 10 of 11 that really have none."}, "notes": ["The moments are spins alone, and a site's is that within a sphere whose radius is about 0.4 of its atom's shortest bond. That holds only a third to three quarters of a 4d or 5d ion's spin.", "A label such as O1 counts that element's sites, in the structure's order."], "caution": "Some of these results are doubtful; see the notes after them.", "structure": {"cell": {"a": 5.593, "b": 5.587, "c": 9.651, "beta": 125.22}, "sites": [["La", "4e", 0.2595, 0.0514, 0.7512], ["Ni", "2a", 0, 0, 0], ["Ru", "2d", 0.5, 0, 0.5], ["O", "4e", 0.1689, 0.0083, 0.2534], ["O", "4e", 0.2497, 0.6992, 0.0411], ["O", "4e", 0.3441, 0.2113, 0.0482]], "relaxed_in": "r²SCAN+U (U = 2.4 eV on Ni)", "starting_structure": "a measured one from the Crystallography Open Database"}, "values": {"magnetic_order": "ferrimagnetic", "kind_of_order_is_decided_in_this_method": true, "net_moment_μB_per_formula_unit": 0.0, "site_moments_μB": {"Ni": 1.66, "Ru": -1.09, "O1": -0.03, "O2": -0.05}, "list_of_orders": [{"order": "spins opposed in 1/3 of the Ni–Ru pairs at 3.96 Å and half of the Ni–Ni pairs at 5.57 Å", "energy_meV_per_magnetic_atom": -4.1}, {"order": "spins opposed in half of the Ni–Ru pairs at 3.96 Å and none of the Ni–Ni pairs at 5.57 Å", "energy_meV_per_magnetic_atom": -3.7}, {"order": "spins opposed in half of the Ni–Ru pairs at 3.96 Å and all of the Ni–Ni pairs at 5.57 Å", "energy_meV_per_magnetic_atom": -3.6}, {"order": "the ground state's order (spins opposed in all of the Ni–Ru pairs at 3.96 Å and none of the Ni–Ni pairs at 5.57 Å)", "energy_meV_per_magnetic_atom": -2.7}, {"order": "parallel spins", "energy_meV_per_magnetic_atom": 0}]}, "ground_state": {"method": "r²SCAN+U", "program": "dft", "energy_above_hull_meV_per_atom": 0}, "notes_on_the_results": {"notes": ["By their coarse meshes of k-points, the list's energies can be several meV off.", "Spins are opposed in all of the Ni–Ru pairs at 3.95 Å and in none of the Ni–Ni pairs at 5.59 Å. The pairs that O bridges at over 140° are Ni–O–Ru at 3.95 Å (151 to 153°), all opposed.", "This is the lowest state found from 20 collinear starts. The list's distances and energies, per Ni or Ru atom, are from rougher runs with fewer k-points, on the structure relaxed from parallel spins. With the two compared states relaxed and with the full k-points, this state lies 13.0 meV per Ni or Ru atom below parallel spins. The order that is lowest in the list has no final run to set against this one, so the pattern of the opposed spins is in doubt. The list leaves out further states, from −2.6 up.", "This order ends lower than in the list, after a relaxation that shifts atoms by up to 0.06 Å.", "The electrons with a U may settle in several states, and this is the lowest that a search found in this cell.", "The crystal has moments on Ru, which has no U, and in our tests on such compounds so narrow a gap in r²SCAN+U was typically a seventh of HSE06's.", "The ground state leaves out spin–orbit coupling, which is strong on Ru, and can change or remove the moments, and with them the order and any gap."]}}